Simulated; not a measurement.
{"formula": "C10H12Nd2O14", "space_group": "P-1", "property": "dielectric response", "method": {"name": "r²SCAN perturbation theory for the field, and r²SCAN+rVV10 finite displacements for the vibrations, at 0 K", "program": "our DFT code", "known_error": "In our tests against measurements, in r²SCAN, electronic permittivities of main-group and closed-shell compounds were typically 4% too high (65 crystals), and static ones under 20 were 4% off (85, mostly measured at room temperature); in oxides with 4f in the core, three electronic ones were within 7% and four static ones under 30 were 1 to 22% off, but no tested crystal was molecular or hydrogen-bonded."}, "notes": ["Harmonic stretches of bonds to H lie several per cent above the real ones.", "Any group that turns in the real crystal, and would add to the static permittivity, is held here in one orientation.", "The indices and the reflectance, at normal incidence, hold well below the gap and above the vibrations, and the polarisability is by Clausius and Mossotti's relation. A single permittivity is a mean over directions, and the single index and the reflectance follow from the mean electronic permittivity. The principal indices are listed lowest first, and the birefringence is their spread.", "Tensors have x along a and y in the plane of a and b, and a Born tensor is that of the atom at its site's listed position, with a row for each direction of the field. An element's sites are numbered in the structure's order.", "The listed frequencies are harmonic, at Γ and transverse, with each degenerate set given once. Stability away from Γ wasn't calculated.", "The remaining notes are on the crystal's structure and ground state.", "Nd is calculated as trivalent, with its 4f electrons held in the core, so their moment and levels are left out. Its PAW file is pslibrary's, regenerated with an added f projector that was set by agreement with VASP.", "The gap in r²SCAN+rVV10 is usually too narrow, but the 4f levels that are left out, above all Pr's and Tb's, can really lie inside a wide gap, and make the real one narrower still."], "structure": {"cell": {"a": 6.852, "b": 7.363, "c": 7.971, "alpha": 102.09, "beta": 104.39, "gamma": 100.54}, "sites": [["Nd", "2i", 0.0382, 0.1006, 0.282], ["H", "2i", 0.2017, 0.4784, 0.0433], ["H", "2i", 0.3302, 0.6504, 0.9571], ["H", "2i", 0.3817, 0.1438, 0.1047], ["H", "2i", 0.4439, 0.6679, 0.3595], ["H", "2i", 0.4501, 0.4671, 0.782], ["H", "2i", 0.5278, 0.2181, 0.302], ["C", "2i", 0.1187, 0.5384, 0.5225], ["C", "2i", 0.152, 0.7535, 0.1219], ["C", "2i", 0.2918, 0.6271, 0.0769], ["C", "2i", 0.3427, 0.1735, 0.7431], ["C", "2i", 0.484, 0.6577, 0.2345], ["O", "2i", 0.0564, 0.8248, 1.0023], ["O", "2i", 0.1308, 0.789, 0.2759], ["O", "2i", 0.1981, 0.6996, 0.6362], ["O", "2i", 0.2062, 0.0999, 0.5904], ["O", "2i", 0.2135, 0.4356, 0.4457], ["O", "2i", 0.3231, 0.1079, 0.8737], ["O", "2i", 0.3816, 0.1627, 0.23]], "relaxed_in": "r²SCAN+rVV10", "starting_structure": "a measured one from the Crystallography Open Database"}, "values": {"static_permittivity": 5.07, "electronic_permittivity": 2.71, "ionic_permittivity": 2.36, "refractive_index": 1.65, "principal_refractive_indices": [1.613, 1.634, 1.69], "birefringence": 0.077, "reflectance_below_the_gap": 0.06, "electronic_polarisability_Å3_per_formula_unit": 32.0, "static_permittivity_tensor": [[4.42, -0.31, -0.48], [-0.31, 4.92, 0.32], [-0.48, 0.32, 5.87]], "electronic_permittivity_tensor": [[2.65, -0.04, 0], [-0.04, 2.67, 0.09], [0, 0.09, 2.81]], "born_charges_e": [{"site": "Nd", "mean": 3.96, "tensor": [[3.59, -0.36, -0.16], [-0.05, 4.11, 0.13], [-0.26, 0.3, 4.18]]}, {"site": "H1", "mean": 0.06, "tensor": [[0.02, -0.03, -0.03], [0.01, 0.08, 0], [-0.02, -0.01, 0.1]]}, {"site": "H2", "mean": 0.04, "tensor": [[0.01, -0.01, 0.04], [0.04, 0.12, 0.04], [0.07, 0.08, 0]]}, {"site": "H3", "mean": 0.65, "tensor": [[0.3, -0.01, -0.12], [-0.02, 0.44, -0.12], [-0.08, -0.18, 1.21]]}, {"site": "H4", "mean": 0.1, "tensor": [[0.15, 0.03, -0.05], [-0.05, 0.17, -0.06], [-0.01, -0.08, 0]]}, {"site": "H5", "mean": 0.06, "tensor": [[-0.05, 0.07, -0.05], [0.04, 0.06, -0.05], [-0.05, -0.03, 0.15]]}, {"site": "H6", "mean": 0.69, "tensor": [[1.04, 0.21, 0.44], [0.25, 0.49, 0.15], [0.41, 0.13, 0.54]]}, {"site": "C1", "mean": 1.6, "tensor": [[1.31, -0.35, -0.39], [-0.56, 1.86, 1.21], [-0.5, 1.14, 1.62]]}, {"site": "C2", "mean": 1.68, "tensor": [[1.47, -0.8, -0.34], [-0.8, 1.22, -0.45], [-0.07, -0.77, 2.35]]}, {"site": "C3", "mean": -0.13, "tensor": [[-0.19, 0.32, 0.09], [0.19, -0.22, -0.01], [0.01, -0.08, 0.02]]}, {"site": "C4", "mean": 1.69, "tensor": [[1.11, 0.95, 0.45], [0.69, 1.42, -0.4], [0.49, -0.18, 2.52]]}, {"site": "C5", "mean": -0.11, "tensor": [[0, -0.37, 0.16], [-0.11, -0.33, -0.03], [0.04, -0.05, -0.01]]}, {"site": "O1", "mean": -1.64, "tensor": [[-1.09, 0.55, -0.11], [0.5, -1.53, 0.52], [-0.44, 0.97, -2.31]]}, {"site": "O2", "mean": -1.36, "tensor": [[-1.16, 0.46, 0.42], [0.31, -1.15, 0.12], [0.63, -0.09, -1.75]]}, {"site": "O3", "mean": -1.55, "tensor": [[-1.4, 0.25, 0.1], [0.09, -1.75, -0.95], [-0.11, -0.95, -1.5]]}, {"site": "O4", "mean": -1.62, "tensor": [[-1.18, -0.47, -0.55], [-0.33, -1.04, 0.31], [-0.77, -0.16, -2.63]]}, {"site": "O5", "mean": -1.42, "tensor": [[-1.3, 0.29, 0.33], [0.64, -1.68, -0.76], [0.57, -0.67, -1.27]]}, {"site": "O6", "mean": -1.44, "tensor": [[-1.08, -0.52, -0.08], [-0.56, -1.29, 0.36], [0.17, 0.66, -1.95]]}, {"site": "O7", "mean": -1.27, "tensor": [[-1.56, -0.19, -0.16], [-0.28, -0.97, -0.03], [-0.08, -0.01, -1.27]]}], "infrared_active_frequencies_cm-1": [79, 115, 121, 131, 149, 152, 156, 169, 187, 193, 197, 207, 231, 247, 272, 305, 336, 344, 411, 432, 481, 526, 561, 609, 619, 670, 686, 703, 741, 804, 896, 924, 984, 1004, 1072, 1191, 1223, 1308, 1341, 1344, 1399, 1433, 1444, 1471, 1535, 1575, 1643, 1691, 3042, 3051, 3110, 3127, 3387, 3463], "permittivity_that_each_adds": [0.03, 0.19, 0.07, 0.04, 0.06, 0.3, 0.13, 0.08, 0.09, 0.11, 0.11, 0.09, 0.1, 0.22, 0.13, 0.04, 0.01, 0.08, 0.01, 0.01, 0.02, 0.02, 0.03, 0.04, 0.0, 0.02, 0.04, 0.03, 0.0, 0.01, 0.01, 0.01, 0.0, 0.0, 0.0, 0.01, 0.0, 0.01, 0.01, 0.0, 0.01, 0.01, 0.02, 0.02, 0.04, 0.03, 0.03, 0.02, 0.0, 0.0, 0.0, 0.0, 0.01, 0.01], "other_optical_frequencies_cm-1": [57, 79, 86, 102, 123, 126, 144, 155, 159, 172, 185, 188, 200, 207, 231, 246, 269, 310, 333, 350, 448, 509, 525, 568, 599, 617, 632, 671, 693, 712, 732, 854, 899, 915, 922, 986, 1004, 1076, 1199, 1228, 1310, 1346, 1406, 1425, 1442, 1467, 1486, 1544, 1597, 1629, 1686, 3040, 3053, 3109, 3128, 3393, 3457], "highest_polar_longitudinal_frequency_cm-1": 3485}, "ground_state": {"method": "r²SCAN+rVV10", "program": "our DFT code", "energy_above_hull_meV_per_atom": 89, "magnetic_order_without_4f_moments": "none"}, "notes_on_the_results": {"notes": ["Of the 2.36 that the ions add to the mean permittivity, 0.30 comes from the vibration at 152 cm⁻¹ (kinetic energy 68% O, 17% Nd and 13% C) and 0.22 from that at 247 cm⁻¹ (52% O, 21% C and 20% Nd). The lowest vibration that adds 0.1 or more is at 115 cm⁻¹ (66% O and 23% C), and adds 0.19. The polar vibrations' mean frequency, weighted by what each adds and taken over inverse squares, is 190 cm⁻¹. That leaves out those under 115 cm⁻¹, which together add only 0.03.", "The lowest optical vibration's kinetic energy is 63% O, 17% Nd and 17% C, and the highest one's 94% H.", "The structure's symmetry forbids piezoelectricity."]}, "run_times": {"this_property": ["Our DFT code, r²SCAN+rVV10 finite-difference Γ-point phonons with their ground state (38 atoms, 36 k-points): 1.8 h on 16 vCPUs (Intel Xeon).", "Our DFT code, r²SCAN DFPT permittivity and Born charges with their ground state (38 atoms, 36 k-points): 4.2 min on 16 vCPUs (Intel Xeon).", "Together these used 29 vCPU-hours."]}}